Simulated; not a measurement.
{"formula": "SrMg2Sb2", "space_group": "P-3m1", "property": "point defect", "of": {"defect": "interstitial Sr"}, "method": {"name": "HSE06 supercell at one k-point, with the atoms held where r²SCAN+rVV10 left them after a search in PBEsol, and corrected for its size", "program": "VASP 6.6.1, with our DFT code for the band gap and the permittivities, and pydefect 0.10.1 for the correction"}, "notes": ["Charges from +2 to 0 were calculated, in a supercell of 50 atoms whose images lie 11.3 Å apart. There, at one mean-value k-point, away from Γ, VASP relaxed seven defect structures with PBEsol, and then, with r²SCAN+rVV10, the best at each charge that the defect held. A relaxation stops, often at its first step in the second functional, once it is predicted to gain under 4 meV more in the first or 8 meV in the second, and that gain is counted. One that runs out of steps may have up to 50 meV left. The size correction (after Kumagai and Oba) uses a static permittivity of 13.2 to 14.6 by axis.", "Only its likeliest places were calculated, so a lower one may have been missed. Only the nearest neighbours are listed, so longer bonds may be left out.", "A shallow level's depth isn't the hybrid's own, since the model takes its mass and permittivity from the study in r²SCAN.", "The remaining notes are on the crystal's structure and ground state.", "The gap in r²SCAN+rVV10 is typically 20 to 30% too narrow, by our tests.", "With spin–orbit coupling a gap in r²SCAN+rVV10 is usually too narrow, so it needn't be nearer the real one than the gap without."], "caution": "Some of these results are doubtful; see the notes after them.", "values": {"host_band_gap_eV": 1.5, "stable_charges": [2, 1, 0], "further_charges_may_be_stable": true, "transition_levels": [{"charges": "+2/+1", "above_valence_band_eV": 1.41, "below_conduction_band_eV": 0.09, "kind": "shallow donor"}, {"charges": "+1/0", "above_valence_band_eV": 1.48, "below_conduction_band_eV": 0.02, "kind": "shallow donor"}]}, "structure": {"cell": {"a": 4.708, "c": 7.821}, "sites": [["Sr", "1a", 0, 0, 0], ["Mg", "2d", "1/3", "2/3", 0.3723], ["Sb", "2d", "1/3", "2/3", 0.7429]], "relaxed_in": "r²SCAN+rVV10", "starting_structure": "a measured one from the Crystallography Open Database"}, "ground_state": {"method": "r²SCAN+rVV10", "program": "our DFT code", "energy_above_hull_meV_per_atom": 0, "magnetic_order": "none"}, "notes_on_the_results": {"notes": ["VASP then ran HSE06 on two of the defect's structures and on the perfect cell, with the atoms held. Those are the states that were stable in r²SCAN or might become so, and the hybrid hasn't tested any other charge. The valence-band top is the perfect cell's highest level, moved by r²SCAN's step from its k-point to the true top, and the gap of 1.5 eV is HSE06's by our DFT code. These values leave out spin–orbit coupling, which narrows the ground state's gap by 0.21 eV.", "As the Fermi level rises through the gap, the defect's charge goes from +2 to +1, then 0. (+2/+1) is shallow: no deeper state of its electron was found, and a hydrogen-like model with a calculated band mass of 0.32 free-electron masses binds it by roughly 0.093 eV. (+1/0) is shallow: no deeper state of its electron was found, and a hydrogen-like model with a calculated band mass of 0.32 free-electron masses binds it by roughly 0.023 eV. No negative state was found to be stable in the gap.", "Counting from the valence-band top, the study from r²SCAN+rVV10's energies, in the same gap, has (+2/+1) shallow, about 0.093 eV from the conduction-band bottom by a hydrogen-like model; (+1/0) shallow, about 0.023 eV from the conduction-band bottom by a hydrogen-like model.", "At a charge of +2, it has 6 Mg at 3.16 Å, 6 Sb at 3.28 Å and 2 Sr at 3.99 Å.", "In HSE06 some of the charge is in a band at a charge of +1, so that state is left out.", "No run was made at a negative charge, since the search stops where PBEsol shows no level of the defect's own for more electrons, so such a state isn't ruled out.", "These further numbers aren't settled. A state at a charge of +1 isn't counted, since some of the charge is in a band. If it is counted, then by HSE06's own states, at +2 and +1, (+2/+1) lies 0.42 eV below the conduction-band bottom. The energy of so spread an electron depends on the cell. At its one k-point, the perfect crystal's lowest empty level lies 0.17 eV above the conduction-band bottom, and the electron gains up to 0.09 eV by exchange with itself."], "on_the_method": {"known_error": "This sort of defect wasn't checked systematically, but donors' levels deeper than 0.1 eV were 0.3 eV from measured ones on average, and anion vacancies' 0.5 eV."}}, "run_times": {"this_property": ["Our DFT code, r²SCAN single point, 2 runs (5 atoms): 5 s (75 k-points) and 7 s (288 k-points) on 4 vCPUs (AMD EPYC).", "Our DFT code, r²SCAN single point with band energies, 2 runs (5 atoms, 75 k-points): 6 s (bands at 22 k-points) and 9 s (bands at 68 k-points) on 4 vCPUs (AMD EPYC).", "Our DFT code, HSE06 single point with band energies (5 atoms, 144 k-points, bands at 1 k-point): 16 s on 16 vCPUs (AMD EPYC).", "Our DFT code, r²SCAN single point with band energies (5 atoms, 144 k-points, bands at 4 k-points): 3 s on 4 vCPUs (AMD EPYC).", "Our DFT code, r²SCAN DFPT Γ-point phonons, permittivity and Born charges with their ground state (5 atoms, 144 k-points, 405-point k-mesh for the density and further k-points of its own for the field's response): 48 s on 16 vCPUs (Intel Xeon).", "pydefect, finite-size charge corrections, 8 runs: 2 to 4 s each on 4 vCPUs (AMD EPYC), summing to 19 s.", "Its runs, timed or not, include those on the perfect crystal, and the semilocal search for the defect's structures."]}}